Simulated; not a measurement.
{"formula": "RbClO4", "space_group": "Pnma", "property": "large polarons", "method": {"name": "r²SCAN, by Fröhlich's model and Feynman's solution of it, from the band masses, the Born charges and the vibrations at Γ", "program": "dft", "known_error": "In our tests on six simple semiconductors and halides, the electrons' coupling lay within 20% of the value that follows from measurements in five (listed by Devreese, arXiv:cond-mat/0004497) and was half of it in CuCl (whose measured phonon we took from memory), and holes, edges of d or f bands and compounds of Pb, Bi or Po weren't tested."}, "notes": ["Masses are in electron masses, at the polar phonons' energy from each band edge, and α is the Fröhlich coupling. The model leaves out short-range forces, which can trap a carrier whatever its α.", "Here k is in the reciprocal vectors of the cell that is given.", "The remaining notes are on the crystal's structure and ground state.", "The gap in r²SCAN is typically 20 to 30% too narrow, by our tests."], "values": {"electron_frohlich_coupling": 5.69, "electron_polaron_binding_meV": null, "electron_polaron_mass_m_e": null, "hole_frohlich_coupling": null, "hole_polaron_binding_meV": null, "hole_polaron_mass_m_e": null, "mean_longitudinal_polar_phonon_meV": 23}, "structure": {"cell": {"a": 9.263, "b": 5.772, "c": 7.482}, "sites": [["Rb", "4c", 0.182, 0.25, 0.1608], ["Cl", "4c", 0.0685, 0.25, 0.6901], ["O", "4c", 0.1859, 0.25, 0.5623], ["O", "4c", 0.4312, 0.25, 0.9005], ["O", "8d", 0.0799, 0.0455, 0.8028]], "relaxed_in": "r²SCAN", "starting_structure": "a measured one from the Crystallography Open Database"}, "ground_state": {"method": "r²SCAN", "program": "dft", "energy_above_hull_meV_per_atom": 19, "magnetic_order": "none"}, "notes_on_the_results": {"notes": ["ε∞ is 2.17 and ε₀ is 5.41, and 1/ε∞ − 1/ε₀, as a mean over directions, is 0.275. The longitudinal polar modes that screen most lie between 9 and 145 meV. One mean stands for them only roughly.", "Electrons, at Γ: the conductivity mass is 0.57, and α uses ⟨√m⟩² = 0.57. Summed over the polar modes, α is 5.69, and with a mean phonon of 23 meV the length √(ħ/2mω) is 17.2 Å. The polaron is bound by 144 meV, and its mass is 3.2. The polaron's binding and mass count as no value, since so strongly coupled a carrier may well trap itself and hop, which a large polaron's model doesn't describe.", "Holes, at a point near k = (0, 0, 0.32): the conductivity mass is 1.3, and α uses ⟨√m⟩² = 10. Summed over the polar modes, α is 24.12, and with a mean phonon of 23 meV the length √(ħ/2mω) is 4.0 Å. The polaron is bound by 1470 meV, and its mass is 2500. With the band's anisotropy, the coupling is taken to add to the polaron's mass as α = 18.33 would in a round band. By direction and band, the masses run from about 4.2 to 32 or more, so one mass stands for them only roughly. The polaron's binding and mass are unsure, since so strongly coupled a carrier may well trap itself and hop, which a large polaron's model doesn't describe. None of these numbers for the holes counts as a value, since in some directions their band turns back short of the energy at which its mass is fitted, which can make the conductivity mass several times too light, and since in r²SCAN another valley at a point near k = (0.49, 0, 0.5), or a flat stretch of the band, lies within 0.05 eV of their edge, and the model leaves that out."]}, "run_times": {"this_property": ["r²SCAN DFPT Γ-point phonons, permittivity and Born charges with their ground state (24 atoms, 24 k-points, further k-points of its own for the field's response): 58 s on 16 vCPUs (AMD EPYC).", "r²SCAN single point with band energies, 4 runs (24 atoms, 24 k-points): from 7 s (bands at 22 k-points) to 17 s (bands at 105 k-points) on 16 vCPUs, summing to 46 s.", "r²SCAN single point with band energies (24 atoms, 24 k-points, bands at 11 k-points): 17 s on 4 vCPUs (AMD EPYC).", "Together these used 29 vCPU-minutes."]}}